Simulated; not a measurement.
{"formula": "BaPdP2", "space_group": "Cmcm", "property": "electric field gradients and quadrupole couplings", "method": {"name": "r²SCAN", "program": "dft", "known_error": "In our tests on 74 crystals, 83 quadrupole couplings of various elements lay typically 10% from the measured ones, and within 25% four times in five, though small ones can be far off."}, "notes": ["The gradients are for atoms at rest. Vzz is the tensor's principal value of largest size. A coupling is the size of eQVzz/h, for the isotope's tabulated quadrupole moment Q (Stone, IAEA, INDC(NDS)-0833, 2021). A site's number counts its element's sites in the structure's order."], "caution": "Some of these results are doubtful; see the notes after them.", "structure": {"cell": {"a": 4.63, "b": 16.819, "c": 4.368}, "sites": [["Ba", "4c", 0, 0.104, 0.25], ["Pd", "4c", 0, 0.3109, 0.25], ["P", "4c", 0, 0.4659, 0.25], ["P", "4c", 0, 0.7512, 0.25]], "relaxed_in": "r²SCAN", "starting_structure": "a calculated one from the Alexandria database"}, "values": {"sites": {"Ba": {"Vzz_1e21_V_per_m2": -2.0, "asymmetry": 0.2, "Vzz_axis": "along a", "isotope": "137Ba", "quadrupole_coupling_size_MHz": 11.4, "highest_NQR_line_MHz": 5.73}, "Pd": {"Vzz_1e21_V_per_m2": null}, "P1": {"Vzz_1e21_V_per_m2": 11.2, "asymmetry": 0.8}, "P2": {"Vzz_1e21_V_per_m2": -6.65, "asymmetry": 0.53}}}, "ground_state": {"method": "r²SCAN", "program": "dft", "energy_above_hull_meV_per_atom": 118, "magnetic_order": "none"}, "notes_on_the_results": {"notes": ["In 10²¹ V/m², Vzz comes out as +3.11 (asymmetry 0.08) at Pd. That isn't given as a value, since it's what is left of large parts that cancel, on which our codes have disagreed.", "At P1 and P2, a coarser mesh of k-points may change the gradient by up to a quarter, or by 0.04 × 10²¹ V/m² where it is small.", "The remaining notes are on the crystal's structure and ground state.", "The crystal lies 118 meV per atom above another structure of this formula, one from our own calculations in space group Cmcm too but with its atoms arranged differently."]}, "run_times": {"this_property": ["r²SCAN single point with electric field gradients, 2 runs (8 atoms): 10 s (1,188 k-points) and 17 s (2,400 k-points) on 16 vCPUs (Intel Xeon)."]}}